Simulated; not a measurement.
{"formula": "GaS", "space_group": "P6_3/mmc", "property": "point defect", "of": {"defect": "interstitial H"}, "method": {"name": "HSE06 supercell at one k-point, with the atoms held where r²SCAN+rVV10 left them after a search in PBEsol, and corrected for its size", "program": "VASP 6.6.1, with our DFT code for the band gap and the permittivities, and pydefect 0.10.1 for the correction", "known_error": "Hydrogen's levels were 0.09 eV from measured ones on average in eight semiconductors."}, "notes": ["Charges from +1 to −1 were calculated, in a supercell of 56 atoms whose images lie 9.5 Å apart. There, at one mean-value k-point, away from Γ, VASP relaxed 13 defect structures with PBEsol, and then, with r²SCAN+rVV10, the best at each charge that the defect held. A relaxation stops, often at its first step in the second functional, once it is predicted to gain under 4 meV more in the first or 8 meV in the second, and that gain is counted. One that runs out of steps may have up to 50 meV left. The size correction (after Kumagai and Oba) uses a static permittivity of 5.3 to 9.4 by axis.", "Only the nearest neighbours are listed, so longer bonds may be left out.", "The remaining notes are on the crystal's structure and ground state.", "The gap in r²SCAN+rVV10 is typically 20 to 30% too narrow, by our tests."], "values": {"host_band_gap_eV": 2.33, "stable_charges": [1, -1], "transition_levels": [{"charges": "+1/-1", "above_valence_band_eV": 1.32, "below_conduction_band_eV": 1.01}]}, "structure": {"cell": {"a": 3.579, "c": 15.566}, "sites": [["Ga", "4f", "1/3", "2/3", 0.1717], ["S", "4f", "1/3", "2/3", 0.6029]], "relaxed_in": "r²SCAN+rVV10", "starting_structure": "a measured one from the Crystallography Open Database"}, "ground_state": {"method": "r²SCAN+rVV10", "program": "our DFT code", "energy_above_hull_meV_per_atom": 0, "magnetic_order": "none"}, "notes_on_the_results": {"notes": ["VASP then ran HSE06 on three of the defect's structures and on the perfect cell, with the atoms held. Those are the states that were stable in r²SCAN or might become so, and the hybrid hasn't tested any other charge. The valence-band top is the perfect cell's highest level, moved by r²SCAN's step from its k-point to the true top, and the gap of 2.3 eV is HSE06's by our DFT code.", "As the Fermi level rises through the gap, the defect's charge goes from +1 to −1. (+1/−1) lies 1.32 eV above the valence-band top and 1.01 eV below the conduction-band bottom. It takes more than one electron at once (negative U), and there the charge 0 lies 0.38 eV higher.", "Counting from the valence-band top, the study from r²SCAN+rVV10's energies, in the same gap, has (+1/−1) at 1.20 eV.", "At a charge of +1, it has 1 S at 1.37 Å. At a charge of −1, it has 3 Ga at 1.90 to 2.25 Å."]}, "run_times": {"this_property": ["Our DFT code, r²SCAN single point, 2 runs (8 atoms): 5 s (98 k-points) and 7 s (363 k-points) on 4 vCPUs (AMD EPYC).", "Our DFT code, r²SCAN single point with band energies, 3 runs (8 atoms): from 6 s (98 k-points, bands at 8 k-points) to 8 s (98 k-points, bands at 53 k-points) on 4 vCPUs (AMD EPYC), summing to 21 s.", "Our DFT code, HSE06 single point with band energies (8 atoms, 98 k-points, bands at 2 k-points): 27 s on 16 vCPUs (AMD EPYC).", "Our DFT code, r²SCAN DFPT Γ-point phonons, permittivity and Born charges with their ground state (8 atoms, 128 k-points, further k-points of its own for the field's response): 23 s on 16 vCPUs (AMD EPYC).", "pydefect, finite-size charge corrections, 15 runs: 2 to 3 s each on 4 vCPUs (AMD EPYC), summing to 33 s.", "Its runs, timed or not, include those on the perfect crystal, and the semilocal search for the defect's structures."]}}